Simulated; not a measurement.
{"property": "core-level binding energies and their shifts (XPS)", "surface": "bare hexagonal La₂O₃(0001)", "species": "H2S (hydrogen sulfide), after a reaction on the surface. It is split into SH (bonded to the surface's La) and H (bonded to the surface's O). Within the adsorbate 1 S–H bond opened. Within the slab 1 La–O bond formed.", "structure_from": "r²SCAN+rVV10 in our DFT code relaxed it, after a search with a learned potential. That search was for the whole adsorbate and met this product on the way, so other products may lie lower, and the barrier to it wasn't calculated. In that functional it lies at -1.29 eV from the clean slab and the free adsorbate.", "series": ["Core levels of the products of the adsorption of the hydrides of Si, P, S and Cl on bare hexagonal La₂O₃(0001), changing the element", "Core levels of the products of the adsorption of H2S on bare oxides, changing the oxide", "Core levels of the products of the adsorption of H2S on hexagonal La₂O₃(0001), changing how the surface is ended"], "slab": "The slab was cut from the bulk crystal, with 2 layers of five planes, of which the lowest is held. Its back is bare and relaxed. Here its cell has 54 O, 36 La, S and 2 H in all, on 1.20 nm², which makes 0.83 of the added species per nm².", "definition": "A binding energy is the energy that takes one electron out of that atom's core shell, with the other electrons relaxed and the nuclei held, as in the main line of an X-ray photoelectron spectrum (XPS). It counts from the clean face's vacuum level, with the substrate's own lines held where they are on the clean face, as spectra are aligned in practice. A measured spectrum counts from the sample's Fermi level, and so lies several eV lower, so it's the distances between the lines here, the substrate's included, that compare with one. A shift is this line less the other, so that a positive one is a higher binding energy. Its initial-state part is the change in the depth of the shell's Kohn–Sham level without a hole, and its final-state part is the rest, which is negative where the hole is better screened. Satellites, multiplets and vibrations are left out.", "method": "Plane-wave PAW DFT in VASP 6.6.1, in r²SCAN, HSE06 and PBEsol, all on that one structure, with a cutoff of 450 eV, real-space projectors, Gaussian smearing of 0.05 eV, the Γ point, and the Coulomb kernel cut off across the vacuum. The PAW files are O, La, S_GW and H. Each energy is the difference of two self-consistent total energies, with and without the hole (ΔSCF). The hole is spherical and has no spin, and the rest of the core is frozen. The runs have no spin. The electron leaves the slab. Our own classical correction turns the thin slab, with a hole in every cell, into a thick solid with one hole. It treats the hole as a charge in a layered dielectric (after Komsa and Pasquarello, Phys. Rev. Lett. 110, 095505, 2013), whose permittivity is the slab's own answer to a field in r²SCAN. With a hole the bands' fillings are held, with few or no empty bands, so VASP's warnings of too few bands and of their order are expected. The energy is minimised until a step gains under 3 meV, or for at most 16 steps (twice, if those still gain over 30), in PBEsol from the ground state's orbitals, and then in each other functional from the last one's. That aims at the state which grows out of the ground state, though where the hole pulls an empty level down, electrons can drift into it. Charges are Bader's, from critic2, and count the hole's own. They're only a rough guide to a shift, since a hole makes its atom's basin swell, and the border between two atoms of one element moves easily. So a species' gain of Bader electrons overstates what the hole draws from the slab, most of all where its atom is bonded to the surface. A bond here is a distance within about 0.4 Å of the sum of two covalent radii.", "scale": "The calculation gives only differences, so each functional is made to match one measured line of each element, which no shift depends on: S 2p3/2 at 170.2 eV in H2S gas (as given by Jolly, 1980); O 1s at 539.9 eV in H2O gas (as given by Ozaki et al., 2016).", "known_errors": "Our lab check was on OH, water and small molecules on oxides, half of them on TiO₂. r²SCAN missed 14 measured shifts between two lines of one element in one sample by 0.30 eV on average, or 11% of their mean size (HSE06 by 0.31 eV and PBEsol by 0.29 eV), and by 1.1 at most, and had the right sign in 14 of the 14 of 0.2 eV or more. It missed 4 distances between lines of unlike elements by 0.34 eV on average, or 0.16% (HSE06 by 0.26 eV and PBEsol by 0.53 eV), and by 0.5 at most. That met our own marks. It had no case like this one, with such a species on this sort of substrate, so these values' errors may be larger. On the molecules by which we chose the PAW files, r²SCAN's shifts differed on average from those of all-electron PySCF, whose whole core relaxes, by 0.29 eV for S (6%; 6 molecules; 0.05 eV in the final-state part alone) and 0.03 eV for O (2%; 8 molecules; 0.05 eV in the final-state part alone). In tests on a few insulators and semiconductors, a line moved by 0.03 eV on average and 0.16 at most with the holes twice as far apart, at the same coverage (21 holes, in PBEsol); by 0.03 eV on average and 0.10 at most with a thicker slab (9 holes, in PBEsol); by 0.01 eV on average and 0.08 at most with a finer k-mesh (15 holes, in PBEsol); by 0.03 eV on average and 0.13 at most with a cutoff of 600 eV and exact projectors (9 holes, in r²SCAN). Between our thin slabs of one compound, the distance of the substrate's own lines from each other varies by up to about 0.4 eV (0.7 in SrTiO₃). No shift of a surface species from a free molecule was checked against measurements, and such a one also has the error of the face's vacuum level. The lines are for this coverage, and include the field of the species in the other cells. In three PBEsol tests outside metals, a quarter of the coverage moved a line by 0.14 to 0.37 eV, or 14 to 27% of the species' change to the vacuum level. A line also depends on its structure: bonds 0.02 Å shorter moved one molecule's Hf 4f by 0.22 eV.", "not_calculated": "La's line, which charge transfer splits in two.", "substrate": {"about": "Its own lines are of a hole on one atom near the clean slab's middle, which is only 5 Å under its outermost atoms, moved by their initial-state shifts to the mean of that element's atoms there.", "doubt": "The energy of the hole in O was slow to settle, so such a line, and the shifts from it, are less sure.", "binding_energy_eV": {"O 1s": {"r²SCAN": 533.14, "HSE06": 533.09, "PBEsol": 533.43}}, "electronic_permittivity_in_the_slab's_middle_in_r²SCAN": 4.4, "change_of_the_vacuum_level_from_the_clean_face's_in_r²SCAN_eV": 0.12}, "lines": [{"line": "S 2p3/2", "atom": "S1", "which_is": "S in SH, bonded to H, and to 3 La of the surface", "atoms_like_it_with_itself": 1, "bond_lengths_ang": {"H": [1.35], "surface La": [3.09, 3.16, 3.16]}, "height_over_the_clean_face's_outermost_heavy_atom_ang": 1.6, "doubt": "Its energy was slow to settle, as La₂O₃'s is without a hole too, and so is a little less sure.", "binding_energy_eV": {"r²SCAN": 166.07, "HSE06": 166.11, "PBEsol": 166.13}, "shifts": [{"from": "free H2S's S bonded to 2 H", "eV": {"r²SCAN": -4.13, "HSE06": -4.09, "PBEsol": -4.07}, "initial-state_part_in_r²SCAN_eV": -1.64, "final-state_part_in_r²SCAN_eV": -2.49}], "in_r²SCAN": {"bader_charge_without_and_with_the_hole_e": [-0.7, -0.39], "species'_gain_of_bader_electrons_with_the_hole": 0.25, "correction_for_the_hole's_images_already_included_eV": 3.05}}, {"line": "O 1s", "atom": "O2", "which_is": "surface O bonded to H and 3 La", "atoms_like_it_with_itself": 1, "bond_lengths_ang": {"H": [0.96], "La": [2.58, 2.59, 2.6]}, "height_over_the_clean_face's_outermost_heavy_atom_ang": 0.5, "doubt": "Its energy was slow to settle, as La₂O₃'s is without a hole too, and so is a little less sure.", "binding_energy_eV": {"r²SCAN": 536.05, "HSE06": 536.08, "PBEsol": 536.07}, "shifts": [{"from": "the substrate's own line", "eV": {"r²SCAN": 2.91, "HSE06": 2.98, "PBEsol": 2.64}, "initial-state_part_in_r²SCAN_eV": 1.48, "final-state_part_in_r²SCAN_eV": 1.43}], "in_r²SCAN": {"bader_charge_without_and_with_the_hole_e": [-1.4, -0.85], "correction_for_the_hole's_images_already_included_eV": 2.86}}, {"line": "O 1s", "atom": "O3", "which_is": "surface O bonded to 4 La", "atoms_like_it_with_itself": 1, "bond_lengths_ang": {"La": [2.37, 2.39, 2.39, 2.42]}, "height_over_the_clean_face's_outermost_heavy_atom_ang": -1.1, "doubt": "Its energy was slow to settle, as La₂O₃'s is without a hole too, and so is a little less sure.", "binding_energy_eV": {"r²SCAN": 532.87, "HSE06": 532.85, "PBEsol": 533.2}, "shifts": [{"from": "the substrate's own line", "eV": {"r²SCAN": -0.27, "HSE06": -0.24, "PBEsol": -0.22}, "initial-state_part_in_r²SCAN_eV": -0.34, "final-state_part_in_r²SCAN_eV": 0.07}], "in_r²SCAN": {"bader_charge_without_and_with_the_hole_e": [-1.34, -0.84], "correction_for_the_hole's_images_already_included_eV": 2.73}}], "agreement_of_the_functionals": {"shifts_whose_sign_they_agree_on": 3, "shifts_whose_sign_they_disagree_on": 0, "their_mean_span": "0.15 eV, or 6% of the shifts' mean size"}, "clean_face's_top_atoms'_binding_energies_in_r²SCAN_eV": ["O bonded to 3 La, 0.0 Å deep: 533.11", "O bonded to 6 La, 2.1 Å deep: 532.89"], "structure": {"about": "In Å, with z along the outward normal. The atoms with lines are numbered, and the rest of the species and the slab's nearest atoms follow.", "cell_ang": [[11.786, 0.0, 0.0], [-5.893, 10.207, 0.0], [0.0, 0.0, 24.0]], "atoms": ["S1 0.00 0.00 0.00", "O2 3.84 0.02 -1.09", "O3 -0.12 0.07 -2.68", "H 0.05 -0.06 1.34", "H 3.71 0.01 -0.13", "La 1.83 -1.18 -2.20", "La -0.09 2.38 -2.08", "La -2.11 -1.11 -2.08", "La -0.10 0.02 -5.09", "La 5.88 -1.14 -2.17", "La 3.83 2.39 -2.14", "O -0.02 -2.55 -3.67", "O -2.42 1.35 -3.68", "O 2.28 1.28 -3.60", "O 3.81 -2.07 -3.52", "O 5.73 1.07 -3.57"]}, "run_times": ["the ground state of a slab in VASP, in PBEsol and then r²SCAN and then HSE06, with its answer to a field (93 atoms): 2,732 s on 16 vCPUs (Intel Xeon).", "a core hole of a slab in VASP, in PBEsol and then r²SCAN and then HSE06, 3 runs (93 atoms): 1,585 to 2,190 s each on 16 vCPUs (AMD EPYC, Intel Xeon)."]}